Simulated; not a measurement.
{"material": "bilayer PbSb₂S₄", "family": "van der Waals bilayers", "design": {"layer": "PbSb2S4"}, "joint": "bilayer PbSb₂S₄", "method": "Two layers in vacuum, at 0 K, with their atoms and lattice relaxed in r²SCAN+rVV10 (PAW, 500 eV, and 700 eV for the lattice). They are also pressed up to 1.2 Å closer and relaxed again, and the lower minimum is kept. Stiffnesses are those between the layers' centres of mass, with each plane of atoms free to move as a whole, and that for shear is the mean of two directions. The parted layers keep the joint's lattice. Where a crystal has two unlike gaps that alternate, only one is calculated. Band gaps are found on a k-mesh, where any spin–orbit shift is r²SCAN's, and any shift to HSE06 is interpolated from a mesh that may be coarser. Energies and forces have no spin–orbit coupling or dipole correction. No other stacking, magnetic order or charge-density wave is sought.", "check_against_measurements": {"summary": "Against the shear modes of few-layer graphene, hBN and 18 stacks of chalcogenides, measured by Raman scattering or pump and probe, the mean shear stiffness was 38% off in a change between two of them, and it met the check's bar only without Bi₂Te₃ (Zhao et al., 2014), which had been set aside beforehand. It was too low in every case, and by 26 to 62% in the tellurides, among them MnBi₂Te₄ (Bartram et al., 2022), the only magnet or ternary, and one crystal's softer direction was threefold off (Froehlicher et al., 2017). Against breathing modes the normal stiffness was too low in 17 of 20 crystals, and most of its error is from Bi₂Te₃ and MnBi₂Te₄, whose measurements others contradict. The gap was 0.15 Å wider on average than 26 bulk crystals' (Crystallography Open Database), or 0.08 Å without the four whose outermost atoms are pnictogens. The work of separation missed its bar, and at 0.19 J/m² off in a change did no better than predicting none.", "properties": {"shear stiffness": {"bar": "met", "least_change_taken_as_resolved": "40%"}, "normal stiffness": {"bar": "missed, with an error in a change of 76% on all 20 crystals, against a bar of 28%, and 104% for predicting no change", "least_change_taken_as_resolved": "80%"}, "gap between the layers": {"bar": "missed, with an error in a change of 0.33 Å, against a bar of 0.15, and 0.64 for predicting no change", "least_change_taken_as_resolved": "0.35 Å"}}, "failed": {"work of separation": "an error in a change of 0.19 J/m², against a bar of 0.10 and 0.19 for predicting no change"}}, "start": "The layers began as they lie in a library's structure of the crystal, which a learned potential had relaxed. The library doesn't list that structure as measured. Their gap began at 3.19 Å. Once relaxed, they were pressed 1.2 Å closer and relaxed again, which led to the same energy, within 0.002 J/m².", "spins": "The calculation has no spin polarisation.", "k_mesh": [16, 16], "values": {"normal_stiffness_GPa_per_nm": 37.2, "breathing_mode_per_cm": 17.1, "breathing_mode_share_of_rigid_motion": 0.99, "shear_stiffness_GPa_per_nm": 14.5, "shear_modes_per_cm": [10.7, 10.7], "gap_between_outermost_nuclei_angstrom": 2.802, "nearest_atoms": "S–S", "nearest_distance_angstrom": 3.62, "work_of_separation_J_per_m2": 0.286, "rigid_pull_angstrom_and_J_per_m2": [[-0.359, 0.0386], [-0.179, 0.0083], [0.001, 0.0], [0.181, 0.0063], [0.361, 0.0214], [0.541, 0.0414], [0.721, 0.0632], [0.901, 0.0852], [1.081, 0.1062]], "one_layer_as_it_lies_in_the_joint": {"method": "HSE06 plus r²SCAN's spin–orbit shift", "band_gap_eV": 1.14}, "bilayer": {"method": "HSE06 plus r²SCAN's spin–orbit shift", "band_gap_eV": 0.94}}, "structure_before_relaxing": {"lattice_angstrom": [[4.0166, 0.0, 0.0], [-2.0083, 3.4785, 0.0], [0.0, 0.0, 37.8]], "symbols": ["Sb", "S", "S", "Pb", "Sb", "S", "S", "Sb", "S", "S", "Pb", "Sb", "S", "S"], "positions_angstrom": [[0.0, 0.0, 8.729], [0.0, 2.319, 7.357], [2.008, 1.159, 10.503], [0.0, 2.319, 12.33], [2.008, 1.159, 15.931], [0.0, 0.0, 14.157], [0.0, 2.319, 17.303], [2.008, 1.159, 21.869], [0.0, 0.0, 20.497], [0.0, 2.319, 23.643], [0.0, 0.0, 25.47], [0.0, 2.319, 29.071], [2.008, 1.159, 27.297], [0.0, 0.0, 30.443]], "layer": [0, 0, 0, 0, 0, 0, 0, 1, 1, 1, 1, 1, 1, 1]}, "structure": {"lattice_angstrom": [[3.9605, 0.0, 0.0], [-1.9803, 3.4299, 0.0], [0.0, 0.0, 37.8]], "symbols": ["Sb", "S", "S", "Pb", "Sb", "S", "S", "Sb", "S", "S", "Pb", "Sb", "S", "S"], "positions_angstrom": [[0.0, 0.0, 8.883], [0.0, 2.287, 7.514], [1.98, 1.143, 10.672], [0.0, 2.287, 12.506], [1.98, 1.143, 16.127], [0.0, 0.0, 14.34], [0.0, 2.287, 17.498], [1.98, 1.143, 21.672], [0.0, 0.0, 20.301], [0.0, 2.287, 23.459], [0.0, 0.0, 25.293], [0.0, 2.287, 28.916], [1.98, 1.143, 27.127], [0.0, 0.0, 30.285]], "layer": [0, 0, 0, 0, 0, 0, 0, 1, 1, 1, 1, 1, 1, 1]}, "run_times": ["r²SCAN+rVV10 relaxation of the lattice in the DFT code, 2 runs (14 atoms): 64 to 167 s each on 16 vCPUs (AMD EPYC).", "r²SCAN+rVV10 relaxation, 3 runs (7 to 14 atoms): 19 to 22 s each on 16 vCPUs (AMD EPYC, Intel Xeon).", "r²SCAN+rVV10 single points, 9 runs (14 atoms): 73 to 669 s each on 16 vCPUs (AMD EPYC).", "r²SCAN+rVV10 band edges, 4 runs (7 to 14 atoms): 5 to 16 s each on 16 vCPUs (AMD EPYC).", "r²SCAN spin–orbit band edges (7 atoms): 24 s on 16 vCPUs (AMD EPYC).", "HSE06 band edges, 2 runs (7 to 14 atoms): 24 to 47 s each on 16 vCPUs (AMD EPYC).", "r²SCAN spin–orbit band edges (14 atoms): 41 s on 60 vCPUs (AMD EPYC)."]}